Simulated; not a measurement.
{"formula": "KUOS2", "space_group": "P2_1/m", "property": "orbital make-up of the electronic states", "method": {"name": "r²SCAN+rVV10, with Löwdin's projections of the states", "program": "our DFT code", "known_error": "In our tests on 61 crystals, our DFT code and VASP agreed within 0.05 eV on a centre and 1 point on a share nine times in ten, but another choice of orbitals often changes a share by 10 to 60% of itself, and typically moves a centre by 0.1 eV, or by 0.3 for an early metal's d and 0.7 for a metal's p."}, "notes": ["Our DFT code projects the states on free atoms' orbitals, made orthogonal by Löwdin's method, and our own script averages over energy, so counts and shares are approximate.", "A shell's centre is the mean energy of the middle 80% of its filled states, over all its element's atoms, and its marks are the means around their 10% and 90% points. Its count includes its share of the bonds, so a formally empty shell has one too.", "What a shell has below the lowest energy that is counted, as in the 2s bands of N, O and F, is left out, so its count can be short.", "Energies are from the valence-band top, and states are counted down to −12 eV, or −17 for K 3p. A shell may have gaps between its marks, so its centre is a mean and needn't be a level. Weight in a distant band can pull a mark far out, and the centre too.", "In reality the 5f states of U are much changed by spin–orbit coupling and by correlation, which are left out, so their figures are only a rough guide.", "The shares of the highest filled and the lowest empty state are means over any states that are degenerate with them. Those within 0.3 eV can differ, since a flatter band nearby can outweigh that state.", "The rest of the states lies in shells that aren't named, such as most elements' outer s, or in no orbital, as between the atoms. Most metals' empty p shells aren't projected on, so their neighbours' counts and shares take in part of that weight.", "The d shell of U is wide enough to take in part of the neighbours' states, so its weight in the filled states can be too high.", "The remaining notes are on the crystal's structure and ground state.", "A partly filled 5f shell has several states in r²SCAN, and a calculation can end in one that is up to 0.1 eV per atom above the lowest, with another gap and another ranking of the magnetic orders.", "The ground state's moments on uranium are the spins alone, without the orbital moments that spin–orbit coupling brings. The real moments on uranium, and their order, may be quite different, or they may vanish.", "r²SCAN puts the filled 5f levels of uranium too high and the empty ones too low, so the real gap may be much wider than r²SCAN's.", "With spin–orbit coupling a gap in r²SCAN+rVV10 is usually too narrow, so it needn't be nearer the real one than the gap without.", "r²SCAN+rVV10 can choose the wrong magnetic order, or give one to a crystal that really has none."], "structure": {"cell": {"a": 7.336, "b": 4.072, "c": 8.614, "beta": 105.27}, "sites": [["K", "2e", 0.1964, 0.25, 0.3153], ["U", "2e", 0.3069, 0.25, 0.8197], ["O", "2e", 0.0469, 0.25, 0.7576], ["S", "2e", 0.6589, 0.25, 0.3697], ["S", "2e", 0.6856, 0.25, 0.9592]], "relaxed_in": "r²SCAN+rVV10", "starting_structure": "a calculated one from the Alexandria database"}, "values": {"filled_shells": {"K 3p": {"electrons_per_atom": 6.0, "centre_eV": -12.93, "lower_mark_eV": -13.0, "upper_mark_eV": -12.7}, "U 6d": {"electrons_per_atom": 2.0, "centre_eV": -3.43, "lower_mark_eV": -6.7, "upper_mark_eV": -1.8}, "U 5f": {"electrons_per_atom": 2.7, "centre_eV": -1.45, "lower_mark_eV": -3.7, "upper_mark_eV": 0.0}, "O 2p": {"electrons_per_atom": 4.4, "centre_eV": -3.69, "lower_mark_eV": -4.3, "upper_mark_eV": -2.2}, "S 3p": {"electrons_per_atom": 4.5, "centre_eV": -2.16, "lower_mark_eV": -3.6, "upper_mark_eV": -1.2}}, "shares_within_0.3_eV_of_the_valence_band_top_percent": {"U 5f": 99, "S 3p": 1}, "shares_within_0.3_eV_of_the_conduction_band_bottom_percent": {"U 5f": 87, "S 3p": 5, "U 6d": 5, "O 2p": 1, "the rest": 2}, "shares_of_the_highest_filled_state_percent": {"U 5f": 99, "S 3p": 1}, "shares_of_the_lowest_empty_state_percent": {"U 5f": 83, "U 6d": 9, "S 3p": 5, "O 2p": 1, "the rest": 3}}, "ground_state": {"method": "r²SCAN+rVV10", "program": "our DFT code", "energy_above_hull_meV_per_atom": 60, "magnetic_order": "antiferromagnetic"}, "notes_on_the_results": {"notes": ["The highest energy at which K 3p holds most of the states is −12.76 eV, and the next band begins 0.35 eV above that."]}, "run_times": {"this_property": ["Our DFT code, r²SCAN+rVV10 single point with density of states (20 atoms, 36 k-points, 392-point k-mesh for the density of states, spin-polarised): 2.2 min on 16 vCPUs (Intel Xeon)."]}}